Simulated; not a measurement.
{"film": "amorphous TiO₂", "guest": "Y", "charge": "+3", "method": "Plane-wave PAW DFT in our DFT code, at Γ, in fixed periodic cells with one added atom of the guest. Many starts were proposed by a learned potential, and r²SCAN found every structure here, with a cutoff of 330 eV, coarse grids and a held total spin. Energies are single points at those structures, with a free spin and the program's search for lower electronic states, in r²SCAN, r²SCAN+rVV10 and PBEsol at 570 eV, and in HSE06 and DD-PBE0 at 510 eV. (The cutoffs are smooth, and the program's warnings quote their upper ends, 10% higher.) Another method may prefer another site, spin or path than r²SCAN's. DD-PBE0 is PBE0 with 1/ε∞ of exact exchange, here 0.18. A full shell with a wide gap was tested for a magnetic state only in r²SCAN. There is no spin–orbit coupling, and no thermal or zero-point term. A cell's highest filled and lowest empty Kohn–Sham levels are given where they lie at the guest, shifted for its images, which can put them outside the gap.", "cells": "The film is modelled by 6 periodic cells, with no surface, which were chosen from 8 for a low energy and a wide gap. First the learned potential PET-MAD-S 1.6 quenched them from the melt at a median rate of about 50 K/ps, with springs to keep hot anions from pairing. r²SCAN, in an earlier build of our DFT code, then aged each by keeping whichever of over 100 local disturbances lowered it, and r²SCAN+rVV10 relaxed it to zero stress. This record uses 3 of them.", "check_against_measurements": "This film and charge haven't been checked. In the method's main check, which it missed, singly charged ions' barriers in SiO₂ and As₂Se₃ were about a quarter too low. Six looser comparisons were from 56% too low to 31% too high, and four disputed or doubtful measurements were missed by factors of 2 to 9.", "known_errors": "Cells' barriers scatter by a median 21% of their mean. A missed chain leaves a barrier too high, and a missed site too low. Searched twice as hard from another seed, 11 barriers under 2.8 eV moved by a mean of 7% (37% at worst). Higher ones are usually too high: 11 moved by a mean of 12% (39% at worst), mostly downwards. The RPA, at r²SCAN's structures, differed from 113 full shells' barriers by a mean of 4%, and VASP's r²SCAN from 14 barriers by 1%. In cells four times as large, 9 barriers at charge +1 moved by a mean of 1.4%, and 3 other saddles weren't found again. Real films have rarer and deeper traps, and other defects, than a few small cells do.", "film_alone": {"atoms_in_a_cell": {"O": 72, "Ti": 36}, "density_g_per_cm3": 3.83, "r²SCAN_permittivity_at_Γ_as_a_median_of_three_cells": {"static": 33.0, "optical": 5.44}, "gap_at_Γ_eV": {"r²SCAN": 3.01, "r²SCAN+rVV10": 3.01, "PBEsol": 2.63, "HSE06": 4.2, "DD-PBE0": 4.3}}, "definitions": "A cell's barrier is the highest top on the lowest chain of hops found that takes the guest from its lowest site to a site at least 10 Å away, and counts from the lowest site. The search, in r²SCAN, pulled the guest from the low sites in many directions, ran elastic bands between some of them, converged the saddles that mattered, and relaxed to both sides of each. The other methods were run only at the first site and r²SCAN's one or two highest tops, so they can miss their own highest. It's that atom's own barrier, with no field and no other defect. The charge is the whole cell's, and the barrier has no correction for its images. The film's strain energy is that of its atoms as they stand, with the guest taken away, over the untouched film. Its lasting change compares the last site with the first, each emptied and relaxed. Two of the film's atoms count as bonded up to 0.33 Å over their covalent radii's sum, unless both are Si, Ge, B or P and they share two or more N, O or C neighbours. A bond is listed as broken or made only if their distance also changes by over 0.5 Å, and a metal's contacts with metals, Si or Ge aren't listed.", "this_charge's_mean_energy_over_the_stablest_at_mid-gap_eV": {"r²SCAN": 0.0, "HSE06": 0.0}, "mean_barrier_eV": {"r²SCAN": 3.25, "r²SCAN+rVV10": 3.25, "PBEsol": 3.01, "HSE06": 3.34, "DD-PBE0": 3.28}, "methods_spread_percent_of_r²SCAN's": 10, "methods_agree_on_the_cells'_order": true, "rates": {"about": "log₁₀ of the rate a second of such a move, from each method's mean barrier, with an assumed prefactor of 10¹³ a second, no field, and the film and the charge unchanged. An error of 0.2 eV is 1.5 powers of ten at 400 °C.", "100 °C": {"r²SCAN": -30.9, "r²SCAN+rVV10": -30.9, "PBEsol": -27.7, "HSE06": -32.1, "DD-PBE0": -31.3, "r²SCAN's_slowest_and_fastest_cells": [-42.9, -24.0]}, "400 °C": {"r²SCAN": -11.3, "r²SCAN+rVV10": -11.3, "PBEsol": -9.5, "HSE06": -12.0, "DD-PBE0": -11.6, "r²SCAN's_slowest_and_fastest_cells": [-18.0, -7.5]}}, "by_cell": {"cell 1": {"search": "13 paths that a learned potential proposed, 423 pulls and 19 bands met 192 sites and 67 converged saddles, in 17,764 force calls, of which the last 3,908 gained little or nothing.", "barrier_eV": {"r²SCAN": 2.88, "r²SCAN+rVV10": 2.86, "PBEsol": 2.6, "HSE06": 2.99, "DD-PBE0": 2.94}, "r²SCAN": {"lowest_site": {"film's_bonds_changed": {"broken": {"Ti–O": 4}, "made": {"Ti–O": 3}}, "neighbours_Å": "O 2.19, O 2.20, O 2.22, O 2.24, O 2.69, O 2.70", "guest's_Bader_charge_e": 2.32, "cell's_moment_μB": 0, "film's_strain_energy_eV": 2.62, "atoms_within_3.6_Å_of_the_guest_xyz": "O -0.44 1.92 0.96; O -0.57 -0.94 -1.91; O 0.54 -1.28 1.72; O 1.96 1.08 0.16; O -1.43 1.82 -1.38; O -2.64 0.34 0.45; O -1.90 -1.29 2.25; Ti -2.27 2.36 0.31; O 2.77 -0.71 -1.63; Ti 1.02 3.05 0.87; Ti -1.52 0.55 -2.95; O 0.79 0.81 3.19; Ti -0.28 -0.84 3.39; O 0.84 3.25 -1.06; O 0.12 1.46 -3.20"}, "highest_top": {"distance_from_the_lowest_site_Å": 4.0, "film's_bonds_changed_since_then": {"broken": {"Ti–O": 12}, "made": {"Ti–O": 18}}, "neighbours_Å": "O 2.14, O 2.19, O 2.30, O 2.31, O 2.33, O 2.35, O 2.83, O 2.86", "guest's_Bader_charge_e": 2.21, "cell's_moment_μB": 0, "film's_strain_energy_eV": 4.79, "atoms_within_3.6_Å_of_the_guest_xyz": "O 0.03 -1.90 -0.99; O 1.48 1.61 -0.06; O -1.07 1.99 0.42; O 1.94 -1.02 0.73; O -1.33 -0.58 1.83; O -2.26 -0.27 -0.61; O -0.21 -0.32 -2.80; O 2.32 -0.29 -1.65; Ti -2.54 0.73 1.20; Ti 0.58 2.65 1.24; Ti 1.39 -2.68 0.04; Ti -1.79 -1.28 -2.08; Ti 3.01 0.57 -0.17; O 1.05 1.67 2.62; Ti 1.45 -1.53 -2.68; O 0.46 -3.12 1.68"}, "hops": [{"top_eV": 2.88, "neighbours_at_the_top_Å": "O 2.14, O 2.19, O 2.30, O 2.31, O 2.33, O 2.35, O 2.83, O 2.86", "next_site_eV": 1.85, "neighbours_there_Å": "O 2.12, O 2.24, O 2.27, O 2.27, O 2.31, O 2.34, O 2.79, O 2.90", "guest_moves_Å": 5.0, "film's_largest_move_Å": 1.6, "lesser_sites_passed": 6}, {"top_eV": 2.56, "neighbours_at_the_top_Å": "O 2.12, O 2.15, O 2.32, O 2.32, O 2.48, O 2.54, O 2.70, O 2.85, O 3.00, O 3.09", "next_site_eV": 2.18, "neighbours_there_Å": "O 2.15, O 2.21, O 2.23, O 2.25, O 2.25, O 2.37, O 2.45, O 2.52", "guest_moves_Å": 1.8, "film's_largest_move_Å": 1.4, "lesser_sites_passed": 2}, {"top_eV": 2.84, "neighbours_at_the_top_Å": "O 2.12, O 2.16, O 2.19, O 2.22, O 2.30, O 2.54, O 2.95", "next_site_eV": 1.61, "neighbours_there_Å": "O 2.18, O 2.24, O 2.27, O 2.29, O 2.29, O 2.42, O 2.52", "guest_moves_Å": 2.2, "film's_largest_move_Å": 0.8, "lesser_sites_passed": 2}, {"top_eV": 2.53, "neighbours_at_the_top_Å": "O 2.11, O 2.23, O 2.24, O 2.35, O 2.37, O 2.54, O 2.98, O 3.04", "next_site_eV": 2.08, "neighbours_there_Å": "O 2.22, O 2.22, O 2.25, O 2.32, O 2.32, O 2.35, O 2.38, O 2.85", "guest_moves_Å": 2.7, "film's_largest_move_Å": 0.9, "lesser_sites_passed": 1}, {"top_eV": 2.37, "neighbours_at_the_top_Å": "O 2.20, O 2.22, O 2.23, O 2.24, O 2.39, O 2.40, O 2.45, O 3.03", "next_site_eV": 1.37, "neighbours_there_Å": "O 2.22, O 2.23, O 2.23, O 2.26, O 2.27, O 2.35, O 2.38", "guest_moves_Å": 1.3, "film's_largest_move_Å": 1.2}, {"top_eV": 2.04, "neighbours_at_the_top_Å": "O 2.16, O 2.16, O 2.17, O 2.20, O 2.27, O 2.54, O 2.90, O 3.09", "next_site_eV": 1.87, "neighbours_there_Å": "O 2.12, O 2.18, O 2.19, O 2.21, O 2.32, O 2.43, O 2.64, O 3.12", "guest_moves_Å": 1.3, "film's_largest_move_Å": 1.3}], "film's_bonds_changed_at_the_end": {"broken": {"Ti–O": 8}, "made": {"Ti–O": 11}}, "lasting_change_in_the_film_eV": 0.86}}, "cell 2": {"search": "7 paths that a learned potential proposed, 447 pulls and 25 bands met 122 sites and 49 converged saddles, in 15,351 force calls, of which the last 4,103 gained little or nothing.", "barrier_eV": {"r²SCAN": 2.74, "r²SCAN+rVV10": 2.71, "PBEsol": 2.61, "HSE06": 3.03, "DD-PBE0": 2.9}, "r²SCAN": {"lowest_site": {"film's_bonds_changed": {"broken": {"Ti–O": 14}, "made": {"Ti–O": 13}}, "neighbours_Å": "O 2.22, O 2.30, O 2.30, O 2.30, O 2.36, O 2.44, O 2.46, O 2.93", "guest's_Bader_charge_e": 2.3, "cell's_moment_μB": 0, "film's_strain_energy_eV": 2.33, "atoms_within_3.6_Å_of_the_guest_xyz": "O 1.65 0.64 -1.34; O 0.83 1.17 1.79; O -1.87 -1.25 -0.47; O 1.33 -1.82 0.47; O -1.34 0.91 -1.72; O 0.23 2.42 -0.25; O 0.36 -1.62 -1.81; O -2.50 1.50 0.28; Ti -3.18 0.14 -0.85; Ti -1.50 2.79 -0.94; Ti 2.30 -0.95 -2.20; Ti -1.32 -1.71 -2.55; Ti 2.16 2.41 -0.93; Ti 0.33 3.15 1.62; Ti 2.23 0.51 2.77"}, "highest_top": {"distance_from_the_lowest_site_Å": 6.9, "film's_bonds_changed_since_then": {"broken": {"Ti–O": 17}, "made": {"Ti–O": 17}}, "neighbours_Å": "O 2.14, O 2.15, O 2.32, O 2.48, O 2.48, O 2.53, O 2.57, O 2.83", "guest's_Bader_charge_e": 2.3, "cell's_moment_μB": 0, "film's_strain_energy_eV": 5.24, "atoms_within_3.6_Å_of_the_guest_xyz": "O 0.12 0.33 2.11; O -0.98 1.21 -1.50; O 1.29 -1.92 -0.02; O -2.22 -0.51 0.96; O 1.40 -0.11 -2.05; O -0.60 -1.43 -2.00; O -1.45 1.98 0.76; O 2.63 0.50 0.90; Ti -0.41 0.35 -2.95; Ti -1.64 1.00 2.49; Ti 1.03 -2.18 -2.17; Ti 2.89 -1.45 0.87; O 1.18 3.10 0.91; O 1.94 -1.29 2.57"}, "hops": [{"top_eV": 2.23, "top_is": "the highest point of a pull or a band, as no saddle converged", "neighbours_at_the_top_Å": "O 2.19, O 2.22, O 2.29, O 2.40, O 2.70, O 2.79, O 2.96, O 2.97", "next_site_eV": 1.53, "neighbours_there_Å": "O 2.28, O 2.33, O 2.35, O 2.35, O 2.36, O 2.47, O 2.56", "guest_moves_Å": 2.2, "film's_largest_move_Å": 1.4, "lesser_sites_passed": 2}, {"top_eV": 2.06, "neighbours_at_the_top_Å": "O 2.23, O 2.28, O 2.37, O 2.43, O 2.45, O 2.97, O 3.10", "next_site_eV": 1.2, "neighbours_there_Å": "O 2.25, O 2.29, O 2.32, O 2.33, O 2.68, O 2.70, O 2.72, O 2.75", "guest_moves_Å": 2.7, "film's_largest_move_Å": 1.0, "lesser_sites_passed": 1}, {"top_eV": 2.08, "top_is": "a site with next to no barrier beside it", "neighbours_at_the_top_Å": "O 2.09, O 2.19, O 2.21, O 2.32, O 2.43, O 2.46", "next_site_eV": 1.78, "neighbours_there_Å": "O 2.14, O 2.21, O 2.25, O 2.27, O 2.38, O 2.50, O 2.97", "guest_moves_Å": 2.6, "film's_largest_move_Å": 1.7, "lesser_sites_passed": 5}, {"top_eV": 2.74, "neighbours_at_the_top_Å": "O 2.14, O 2.15, O 2.32, O 2.48, O 2.48, O 2.53, O 2.57, O 2.83", "next_site_eV": 0.34, "neighbours_there_Å": "O 2.28, O 2.30, O 2.31, O 2.32, O 2.32, O 2.37, O 2.44, O 2.50", "guest_moves_Å": 3.2, "film's_largest_move_Å": 1.7, "lesser_sites_passed": 1}, {"top_eV": 2.72, "neighbours_at_the_top_Å": "O 2.10, O 2.19, O 2.23, O 2.32, O 2.70, O 3.00, O 3.05, O 3.15", "next_site_eV": 2.17, "neighbours_there_Å": "O 2.19, O 2.28, O 2.28, O 2.28, O 2.40, O 2.47, O 2.47, O 2.89", "guest_moves_Å": 3.4, "film's_largest_move_Å": 0.7, "lesser_sites_passed": 3}], "film's_bonds_changed_at_the_end": {"broken": {"Ti–O": 11}, "made": {"Ti–O": 12}}, "lasting_change_in_the_film_eV": 0.1}}, "cell 3": {"search": "7 paths that a learned potential proposed, 369 pulls and 12 bands met 165 sites and 39 converged saddles, in 14,584 force calls, of which the last 4,774 gained little or nothing.", "barrier_eV": {"r²SCAN": 4.14, "r²SCAN+rVV10": 4.17, "PBEsol": 3.8, "HSE06": 4.0, "DD-PBE0": 4.0}, "r²SCAN": {"lowest_site": {"film's_bonds_changed": {"broken": {"Ti–O": 11}, "made": {"Ti–O": 12}}, "neighbours_Å": "O 2.28, O 2.30, O 2.35, O 2.39, O 2.39, O 2.39, O 2.60, O 3.12", "guest's_Bader_charge_e": 2.33, "cell's_moment_μB": 0, "film's_strain_energy_eV": 2.61, "atoms_within_3.6_Å_of_the_guest_xyz": "O 1.58 0.03 1.64; O 1.29 1.66 -0.92; O -1.39 -0.54 1.82; O -1.61 1.67 0.56; O 1.61 -1.66 -0.59; O -0.69 -1.44 -1.78; O -1.16 1.02 -2.09; O 1.19 -0.03 -2.89; O 0.32 -2.27 2.21; O -3.16 -0.51 -0.45; Ti 1.09 -1.87 -2.41; Ti 0.42 1.87 -2.62; Ti -2.10 1.11 2.32; Ti -2.42 -0.29 -2.32; O -1.41 -3.25 -0.26"}, "highest_top": {"distance_from_the_lowest_site_Å": 4.0, "film's_bonds_changed_since_then": {"broken": {"Ti–O": 19}, "made": {"Ti–O": 20}}, "neighbours_Å": "O 2.17, O 2.21, O 2.21, O 2.26, O 2.40, O 2.42, O 2.91, O 2.97", "guest's_Bader_charge_e": 2.23, "cell's_moment_μB": 0, "film's_strain_energy_eV": 5.21, "atoms_within_3.6_Å_of_the_guest_xyz": "O -1.19 1.22 1.34; O 0.11 -1.60 1.51; O 2.14 -0.28 0.50; O 1.28 0.94 -1.61; O -2.28 -0.52 -0.53; O -1.20 1.75 -1.15; Ti -2.57 1.15 0.04; O 1.10 -1.50 -2.25; O 1.56 1.73 1.85; Ti 2.69 -0.33 -1.30; Ti -0.08 1.83 -2.51; Ti 2.03 -2.08 1.16; Ti -0.09 1.93 2.63; O -0.76 0.19 -3.31; O 0.97 -3.44 0.40"}, "hops": [{"top_eV": 1.95, "neighbours_at_the_top_Å": "O 2.12, O 2.22, O 2.25, O 2.32, O 2.32, O 2.58, O 2.92, O 2.96", "next_site_eV": 0.22, "neighbours_there_Å": "O 2.25, O 2.28, O 2.36, O 2.38, O 2.39, O 2.41, O 2.62, O 3.15", "guest_moves_Å": 0.0, "film's_largest_move_Å": 1.1, "lesser_sites_passed": 2}, {"top_eV": 4.14, "neighbours_at_the_top_Å": "O 2.17, O 2.21, O 2.21, O 2.26, O 2.40, O 2.42, O 2.91, O 2.97", "next_site_eV": 2.21, "neighbours_there_Å": "O 2.17, O 2.23, O 2.25, O 2.25, O 2.30, O 2.58, O 2.70, O 2.74", "guest_moves_Å": 4.6, "film's_largest_move_Å": 1.9, "lesser_sites_passed": 10}, {"top_eV": 3.66, "neighbours_at_the_top_Å": "O 2.20, O 2.22, O 2.26, O 2.26, O 2.33, O 2.34, O 2.51, O 3.12", "next_site_eV": 1.32, "neighbours_there_Å": "O 2.17, O 2.25, O 2.26, O 2.27, O 2.27, O 2.30, O 2.46", "guest_moves_Å": 4.7, "film's_largest_move_Å": 1.9, "lesser_sites_passed": 4}, {"top_eV": 3.29, "neighbours_at_the_top_Å": "O 2.09, O 2.13, O 2.18, O 2.30, O 2.39, O 2.56, O 2.75, O 2.88, O 3.02", "next_site_eV": 1.78, "neighbours_there_Å": "O 2.21, O 2.21, O 2.23, O 2.29, O 2.33, O 2.37, O 2.41, O 2.77", "guest_moves_Å": 4.2, "film's_largest_move_Å": 1.0, "lesser_sites_passed": 2}, {"top_eV": 4.06, "neighbours_at_the_top_Å": "O 2.19, O 2.26, O 2.35, O 2.39, O 2.44, O 2.56, O 2.71, O 2.92", "next_site_eV": 2.64, "neighbours_there_Å": "O 2.12, O 2.17, O 2.22, O 2.24, O 2.31, O 2.33, O 2.47", "guest_moves_Å": 4.0, "film's_largest_move_Å": 1.3, "lesser_sites_passed": 6}, {"top_eV": 3.94, "neighbours_at_the_top_Å": "O 2.10, O 2.11, O 2.19, O 2.23, O 2.29, O 2.56, O 3.07", "next_site_eV": 1.67, "neighbours_there_Å": "O 2.16, O 2.26, O 2.27, O 2.30, O 2.31, O 2.32, O 2.54", "guest_moves_Å": 5.6, "film's_largest_move_Å": 2.0, "lesser_sites_passed": 4}], "film's_bonds_changed_at_the_end": {"broken": {"Ti–O": 13}, "made": {"Ti–O": 12}}, "lasting_change_in_the_film_eV": 0.4}}}, "doubts": ["Some of these results are doubtful; see the notes after them."], "notes_on_the_results": {"doubts": ["In cell 1 the guest leaves the film damaged, so a lower way probably exists, which may be a collective one.", "In cell 2 the guest leaves the film damaged, so a lower way probably exists, which may be a collective one."]}, "run_times": ["further relaxations at one charge, in r²SCAN at the searches' cutoff, in our DFT code, 3 runs (109 atoms): 1,129 to 1,362 s each on 8 vCPUs (AMD EPYC).", "a stretch of the search for hops, in r²SCAN at the searches' cutoff, in our DFT code, 11 runs (109 atoms): 1,204 to 7,605 s each on 16 vCPUs (AMD EPYC, AMD EPYC 9755, Intel Xeon).", "searches for saddles and their ends with a learned potential, and not DFT, 6 runs (109 atoms): 501 to 987 s each on one shared H100.", "saddles from proposed paths, in r²SCAN at the searches' cutoff, in our DFT code, 3 runs (109 atoms): 2,361 to 13,141 s each on 8 vCPUs (AMD EPYC, Intel Xeon).", "bands that could complete a lower chain, in r²SCAN at the searches' cutoff, in our DFT code, 2 runs (109 atoms): 39 to 86 s each on one H100.", "a stretch of the search for hops, in r²SCAN at the searches' cutoff, in our DFT code (109 atoms): 557 s on one H100.", "single points in r²SCAN, with the search for lower states, in our DFT code, 12 runs (108 to 109 atoms): 91 to 547 s each on 8 vCPUs (AMD EPYC 9755).", "single points in r²SCAN, then r²SCAN+rVV10, then PBEsol, with the search for lower states, in our DFT code, 9 runs (109 atoms): 110 to 160 s each on 8 vCPUs (AMD EPYC 9755).", "single points in HSE06, then DD-PBE0, with the search for lower states, in our DFT code, 9 runs (109 atoms): 15 to 21 s each on one H100.", "relaxations of the film with the guest taken out, in r²SCAN at the searches' cutoff, in our DFT code, 3 runs (108 atoms): 174 to 408 s each on 4 vCPUs (AMD EPYC 9755, Intel Xeon)."]}